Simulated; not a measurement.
{"formula": "Co", "space_group": "P4_132", "property": "phonon-limited electrical resistivity", "method": {"name": "Harmonic phonons and their coupling to each spin's electrons by linear response in PBEsol, without spin–orbit coupling, and then the Boltzmann equation with the spins held in the ground state's order, whose result our own script scales to the converged plasma energies", "program": "dft", "known_error": "It leaves out magnons and disorder of the spins, and in our tests it gave 0.24 to 0.79 times the measured resistivities of seven magnets that are ordered at 300 K, and Fe's current a polarisation of 21%, against 77% measured in a film (arXiv:2412.20531)."}, "notes": ["The mesh of phonons stands for a supercell 12 Å wide.", "The current is shared between the spins by Ziman's formula, as if only phonons scattered, and no collision flipped a spin.", "Magnons and disorder of the spins are left out. They add to the resistivity and mix the two spins' currents, the more so the nearer the ordering temperature is, which isn't calculated here.", "A magnet's phonons are interpolated plainly, with no correction from the mesh for the Fermi surface, which can put λ a fifth or more off.", "These numbers are for spins that are held in order, which can itself make directions differ. If the real crystal orders only below 300 K, or not at all, then at 300 K its current isn't polarised, and any disordered moments may scatter more than the phonons do.", "It's in PBEsol since we don't run r²SCAN's linear response on magnets.", "The remaining notes are on the crystal's structure and ground state.", "r²SCAN can give a metal moments that are too large, or that the real one lacks, and can choose the wrong order."], "caution": "Some of these results are doubtful; see the notes after them.", "values": {"resistivity_300K_microohm_cm": 4.7, "current_weighted_mean_free_path_300K_nm": 41, "currents_spin_polarisation_towards_the_majority_percent": 98, "carriers_by_spin": {"majority": {"plasma_energy_eV": 4.0, "states_at_fermi_level_per_eV_per_atom": 0.16, "electron_phonon_coupling_lambda": 0.07, "transport_electron_phonon_coupling": 0.069}, "minority": {"plasma_energy_eV": 1.2, "states_at_fermi_level_per_eV_per_atom": 0.65, "electron_phonon_coupling_lambda": 0.61, "transport_electron_phonon_coupling": 0.64}}}, "measured": ["Measured on Co (P63/mmc): resistivity 5.6 μΩ cm (polycrystal, 273 K, handbook value).", "Measured on Co (P63/mmc): resistivity 6.25 μΩ cm (300 K).", "Measured on Co (P63/mmc): resistivity 6.24 μΩ cm (293 K, wrought metal)."], "structure": {"cell": {"a": 6.02}, "sites": [["Co", "8c", 0.0558, 0.0558, 0.0558], ["Co", "12d", 0.125, 0.1991, 0.4491]], "relaxed_in": "r²SCAN", "starting_structure": "a calculated one from the Materials Cloud three-dimensional crystals database, as copied in the data set Massive Atomic Diversity"}, "ground_state": {"method": "r²SCAN", "program": "dft", "energy_above_hull_meV_per_atom": 60, "magnetic_order": "ferromagnetic"}, "notes_on_the_results": {"notes": ["The values aren't for the structure given, but for the one to which it relaxes again in PBEsol, where its volume is 2.8% smaller. The moments within its atoms' spheres are 14% below the ground state's, and its net moment is 1.61 μB per formula unit, against the ground state's 1.81.", "Any mean free path isn't scaled to the converged plasma energies, and its convergence wasn't checked. With an eighth of the points on the mesh for the Fermi surface, the resistivity differs by 3%. For a spin that carries much of the current, the density of states on the mesh for the Fermi surface is 3% below the converged one, so λ is probably about as much too low. The phonons' own mesh wasn't refined.", "The remaining notes are on the crystal's structure and ground state.", "The crystal lies 60 meV per atom above another structure of this formula, one from the Materials Project in space group Im-3m.", "Another structure of this formula, a measured one (COD 9010968) in space group Fm-3m, lies 54 meV per atom below the crystal."]}, "run_times": {"this_property": ["PBEsol single point, 2 runs (20 atoms, spin-polarised): 18 s (54 k-points) and 62 s (500 k-points) on 4 vCPUs (AMD EPYC).", "PBEsol relaxation (20 atoms, 256 k-points, spin-polarised, 5 steps): 17 s on 16 vCPUs (AMD EPYC).", "PBEsol DFPT electron–phonon coupling with its ground state and Boltzmann resistivity (20 atoms, 6×6×6 k-mesh, 2×2×2 q-mesh, 14×14×14 fine k- and q-mesh, spin-polarised): 3.1 h on 60 vCPUs (Intel Xeon).", "Together these used 189 vCPU-hours."]}}